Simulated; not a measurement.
{"formula": "NaTl2PuCl6", "space_group": "P2_1/c", "property": "a calculation that gave no result", "of": {"calculation": "a calculation of effective masses"}, "method": {"name": "a calculation of effective masses, for the crystal as relaxed in r²SCAN+rVV10", "program": "dft"}, "notes": ["The remaining notes are on the crystal's structure and ground state.", "A partly filled 5f shell has several states in r²SCAN, and a calculation can end in one that is up to 0.1 eV per atom above the lowest, with another gap and another ranking of the magnetic orders.", "r²SCAN puts the filled 5f levels of plutonium too high and the empty ones too low, so the real gap may be much wider than r²SCAN's, as it was by 1.5 to 2 eV in our tests of three dioxides.", "With spin–orbit coupling a gap in r²SCAN+rVV10 is usually too narrow, so it needn't be nearer the real one than the gap without.", "r²SCAN+rVV10 can choose the wrong magnetic order, or give one to a crystal that really has none."], "caution": "The crystal's structure or ground state is in some doubt; see the notes after the results.", "structure": {"cell": {"a": 7.118, "b": 7.7, "c": 12.577, "beta": 123.56}, "sites": [["Na", "2a", 0, 0, 0], ["Tl", "4e", 0.2215, 0.0787, 0.749], ["Pu", "2d", 0.5, 0, 0.5], ["Cl", "4e", 0.1418, 0.1886, 0.4555], ["Cl", "4e", 0.2705, 0.6955, 0.4534], ["Cl", "4e", 0.3484, 0.019, 0.2502]], "relaxed_in": "r²SCAN+rVV10", "starting_structure": "a calculated one from the Alexandria database"}, "ground_state": {"method": "r²SCAN+rVV10", "program": "dft", "energy_above_hull_meV_per_atom": 36, "magnetic_order": "antiferromagnetic"}, "notes_on_the_results": {"notes": ["It was stopped before it finished.", "The remaining notes are on the crystal's structure and ground state.", "The ground state's moments on plutonium are the spins alone, without the orbital moments that spin–orbit coupling brings. The real moments on plutonium, and their order, may be quite different, or they may vanish.", "The ground state's band edges weren't searched for again with spin–orbit coupling, so its gap with that may be too wide."]}, "run_times": {"this_calculation": ["r²SCAN+rVV10 single point with band energies, 41 runs (80 atoms, 32 k-points, spin-polarised): from 26 min (bands at 2 k-points) to 80 min (bands at 123 k-points) on 32 vCPUs, summing to 38 h.", "BoltzTraP2, band interpolation and Boltzmann transport, 3 runs (80 atoms, 40 bands): from 4 s (16 irreducible k-points) to 7 s (232 irreducible k-points) on 4 vCPUs (AMD EPYC), summing to 15 s.", "BoltzTraP2, band interpolation and Boltzmann transport (80 atoms, 40 bands, 1,392 irreducible k-points): 46 s on 32 vCPUs (AMD EPYC).", "Together these used 1214 vCPU-hours."]}}